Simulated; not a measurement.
{"formula": "Ca3MgPa2N6", "space_group": "C2/m", "property": "Bader charges", "method": {"name": "r²SCAN, with Bader's analysis of the density", "program": "our DFT code", "known_error": "In our tests on over 100 crystals, our DFT code's and VASP's mean charges of an element differed by 0.01 e in the median, and by about 0.3 e at most, in perchlorates, where our DFT code's match a calculation with all the electrons."}, "notes": ["Sites are numbered by element in the order of the structure's list, and are given only where an element's atoms differ by 0.05 e or more.", "A Bader charge is not an oxidation state: in a salt it's usually smaller, and in an alloy it also counts how the atoms share the space.", "Our own script averages the atoms' charges, and gives any maximum of the density on a bond between two like atoms of a non-metal or metalloid to those atoms.", "The values leave out spin–orbit coupling.", "The remaining notes are on the crystal's structure and ground state.", "Few compounds of Pa have been made, so a missing competing phase is likelier than usual.", "The gap in r²SCAN is typically 20 to 30% too narrow, by our tests.", "With spin–orbit coupling a gap in r²SCAN is usually too narrow, so it needn't be nearer the real one than the gap without."], "values": {"mean_charges_e": {"Ca": 1.46, "Mg": 1.71, "Pa": 2.48, "N": -1.84}, "charges_of_unlike_sites_e": {"N1": -1.87, "N2": -1.75, "N3": -1.91}, "mean_basin_volumes_Å3": {"Ca": 12.2, "Mg": 5.6, "Pa": 16.6, "N": 16.8}}, "structure": {"cell": {"a": 14.812, "b": 3.538, "c": 6.947, "beta": 104.7}, "sites": [["Ca", "2a", 0, 0, 0], ["Ca", "4i", 0.34, 0, 0.6661], ["Mg", "2c", 0, 0, 0.5], ["Pa", "4i", 0.3401, 0, 0.1839], ["N", "4i", 0.1627, 0, 0.6013], ["N", "4i", 0.1762, 0, 0.0586], ["N", "4i", 0.49, 0, 0.2511]], "relaxed_in": "r²SCAN", "starting_structure": "a calculated one from the Alexandria database"}, "ground_state": {"method": "r²SCAN", "program": "our DFT code", "energy_above_hull_meV_per_atom": 46, "magnetic_order": "none"}, "run_times": {"this_property": ["Our DFT code, r²SCAN single point with Bader charges (12 atoms, 240 k-points): 69 s on 4 vCPUs (Intel Xeon)."]}}